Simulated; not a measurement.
{"material": "amorphous Si₉₄B₆ oxynitride with 82% N", "family": "silicate glasses and oxynitrides", "design": {"base": "Si", "second": "B", "second_percent": 6, "third": null, "third_percent": 0, "fourth": null, "fourth_percent": 0, "nitrogen": 82}, "nominal_atomic_percent": {"B": 2.5, "N": 47.79, "O": 10.49, "Si": 39.21}, "method": "One cell of this glass, which learned potentials quenched from the melt and DFT then relaxed. One cell's values scatter about the glass's. Springs kept the hot anions from pairing. So fast a quench leaves more disorder than a real glass has, and the composition may really crystallise or unmix. VASP then calculated the cells in r²SCAN+rVV10 at one k-point, without spin. A cell counts as relaxed if no force is over 0.15 eV/Å. A learned potential proposes how the ions follow a strain or a field, and directions in which it slides are pinned. That can leave one cell's modulus a fifth too high. The moduli are Voigt's averages, an upper bound. Neighbours are counted within 1.32 times the cation's usual distance to its three nearest anions, and their means are over the cations. The mean bond length averages each kind of bond's median. The formation energy is from the elements' crystals and molecules, whose runs had their own cutoff and k-meshes, with no correction. The electrons' responses are plain r²SCAN's. The spectrum is of independent electrons on a finer mesh, with the empty bands raised by HSE06's shift. Tauc's line is fitted where α is 30,000 to 200,000 per cm, and no gap is given where it ends well below the cells' lowest transitions. The index is at 633 nm, from ε∞ in a finite field, with that spectrum's dispersion.", "check_against_measurements": {"summary": "Against measurements on dense films and bulk glasses of oxides and oxynitrides, this method's mean error, and its root-mean-square error in a change, were: density 1% low and 5% (45 cases); Young's modulus 18% low and 21% (29 cases); index 1% high and 3% (34 cases); dielectric constant κ 3% low and 37% (76 cases); Tauc gap 13% low and 23% (31 cases, and 1 with no value). Over amorphous materials of all sorts, they were 1% high and 2% for 50 bond lengths, and 1% high and 13% for 53 coordination numbers. No formation energy or thermal conductivity was compared.", "properties": {"density": {"bar": "met", "least_change_taken_as_resolved": "12%"}, "Young's modulus": {"bar": "missed, with an error in a change of 21% (23% among films), against a bar of 11% and 64% for predicting no change", "least_change_taken_as_resolved": "26%"}, "refractive index": {"bar": "missed, with an error in a change of 4.1% among films, against a bar of 3.5% and 19% for predicting no change", "least_change_taken_as_resolved": "7%"}, "dielectric constant κ": {"bar": "missed, with an error in a change of 37% (45% among films), against a bar of 15% and 90% for predicting no change", "least_change_taken_as_resolved": "45%"}, "Tauc gap": {"bar": "missed, with an error in a change of 23%, against a bar of 9% and 39% for predicting no change", "least_change_taken_as_resolved": "26%"}, "mean bond length": {"bar": "missed, with an error in a change of 2.7% among films, against a bar of 2% and 22% for predicting no change", "least_change_taken_as_resolved": "4%"}, "mean coordination number": {"bar": "missed, with an error in a change of 13% (15% among films), against a bar of 10% and 69% for predicting no change", "least_change_taken_as_resolved": "17%"}}}, "atoms_in_the_cell": {"B": 3, "N": 49, "O": 11, "Si": 40}, "density_g_per_cm3": 2.856, "youngs_modulus_gpa": 215.853, "mean_coordination": 3.977, "mean_bond_length_angstrom": 1.715, "formation_energy_ev_per_atom": -1.289, "static_dielectric_constant": 7.356, "refractive_index": 1.937, "tauc_gap_ev": 4.511, "bulk_modulus_gpa": 141.579, "shear_modulus_gpa": 86.626, "electronic_dielectric_constant": 3.654, "hse06_gap_between_levels_at_gamma_ev": 4.297, "failures": [], "structure_from_the_learned_potential": {"cubic_cell_side_angstrom": 10.555, "positions_angstrom": {"B": [[8.067, 0.329, 2.119], [10.243, 2.991, 10.385], [7.629, 4.544, 0.845]], "N": [[7.369, 2.951, 3.652], [7.051, 7.637, 0.727], [8.647, 6.385, 7.506], [1.042, 0.907, 4.188], [10.04, 9.104, 3.58], [10.09, 7.151, 5.195], [4.18, 1.688, 7.974], [4.548, 10.176, 9.369], [6.582, 0.829, 2.005], [4.664, 4.147, 9.332], [10.232, 3.286, 3.519], [9.114, 8.987, 6.845], [6.303, 10.16, 6.906], [2.115, 2.837, 2.242], [4.826, 3.315, 2.526], [5.075, 9.303, 1.437], [4.234, 4.553, 6.487], [2.129, 8.582, 10.047], [1.958, 3.411, 5.183], [4.503, 7.16, 10.231], [3.203, 4.973, 0.974], [3.924, 0.734, 3.045], [0.882, 3.777, 10.214], [1.578, 8.971, 5.827], [6.181, 5.441, 4.687], [2.002, 0.907, 10.165], [4.891, 7.385, 5.61], [2.342, 3.354, 7.936], [8.655, 0.874, 7.681], [8.01, 3.712, 7.769], [6.74, 3.432, 0.774], [8.472, 9.699, 1.435], [3.303, 7.978, 7.926], [2.275, 6.505, 5.922], [0.483, 7.419, 7.847], [8.021, 5.31, 10.166], [0.561, 9.876, 1.481], [2.247, 5.781, 9.127], [8.203, 5.012, 2.235], [0.122, 4.009, 7.265], [0.874, 1.148, 6.944], [9.097, 0.973, 2.894], [3.554, 5.439, 3.893], [6.496, 1.869, 9.006], [5.161, 6.441, 2.333], [8.796, 8.083, 9.619], [8.596, 4.859, 5.239], [9.684, 2.13, 9.402], [4.553, 1.679, 0.323]], "O": [[5.836, 9.491, 4.101], [9.547, 3.183, 0.991], [7.749, 7.625, 5.019], [6.854, 10.186, 10.019], [0.046, 10.079, 9.205], [9.133, 2.356, 5.619], [3.93, 9.608, 5.923], [6.233, 5.76, 7.74], [8.238, 10.234, 5.045], [0.6, 5.1, 1.915], [9.686, 7.229, 1.326]], "Si": [[5.543, 0.616, 8.128], [3.69, 2.061, 2.122], [5.227, 10.326, 2.847], [9.406, 7.848, 8.063], [3.444, 1.079, 9.491], [0.853, 7.398, 6.131], [10.261, 0.851, 8.347], [5.422, 7.597, 1.097], [9.091, 8.701, 4.993], [7.502, 4.652, 3.93], [1.705, 4.174, 1.134], [9.146, 3.779, 6.464], [5.518, 5.683, 6.301], [8.041, 10.273, 6.663], [1.247, 0.039, 5.685], [1.268, 2.66, 3.767], [2.873, 4.95, 5.378], [1.255, 4.413, 8.669], [3.777, 8.576, 9.43], [5.621, 2.914, 10.105], [8.132, 2.2, 8.591], [7.702, 5.282, 8.386], [7.781, 9.042, 0.055], [4.97, 6.465, 4.033], [1.307, 2.86, 6.707], [4.0, 3.467, 7.839], [8.916, 2.261, 3.988], [3.205, 8.093, 6.235], [3.742, 5.571, 10.0], [9.794, 4.268, 2.213], [6.388, 2.601, 2.302], [5.463, 9.216, 5.656], [1.217, 10.021, 10.432], [1.859, 7.419, 8.766], [4.169, 4.926, 2.378], [8.464, 6.836, 0.265], [5.521, 0.054, 0.374], [0.063, 0.068, 3.001], [8.692, 6.455, 5.776], [9.856, 8.732, 1.93]]}}, "structure_relaxed_by_dft": {"cubic_cell_side_angstrom": 10.547, "positions_angstrom": {"B": [[8.066, 0.325, 2.119], [10.238, 2.993, 10.384], [7.635, 4.521, 0.842]], "N": [[7.364, 2.947, 3.66], [7.038, 7.627, 0.727], [8.646, 6.377, 7.498], [1.04, 0.908, 4.184], [10.033, 9.092, 3.575], [10.074, 7.155, 5.188], [4.188, 1.686, 7.964], [4.537, 10.17, 9.362], [6.574, 0.825, 2.008], [4.654, 4.145, 9.324], [10.222, 3.28, 3.516], [9.114, 8.988, 6.839], [6.305, 10.142, 6.902], [2.116, 2.833, 2.239], [4.824, 3.312, 2.531], [5.065, 9.299, 1.44], [4.23, 4.556, 6.485], [2.126, 8.594, 10.013], [1.959, 3.402, 5.184], [4.495, 7.157, 10.232], [3.203, 4.966, 0.967], [3.923, 0.735, 3.054], [0.885, 3.776, 10.212], [1.593, 8.965, 5.816], [6.189, 5.442, 4.698], [1.964, 0.927, 10.097], [4.887, 7.381, 5.602], [2.35, 3.343, 7.933], [8.657, 0.874, 7.689], [7.988, 3.707, 7.765], [6.729, 3.423, 0.775], [8.466, 9.692, 1.431], [3.32, 7.96, 7.914], [2.279, 6.508, 5.895], [0.484, 7.411, 7.827], [8.03, 5.293, 10.158], [0.572, 9.868, 1.479], [2.242, 5.776, 9.109], [8.193, 5.012, 2.237], [0.124, 4.004, 7.269], [0.876, 1.14, 6.944], [9.092, 0.973, 2.894], [3.56, 5.425, 3.893], [6.488, 1.86, 9.009], [5.146, 6.442, 2.334], [8.77, 8.065, 9.604], [8.596, 4.851, 5.243], [9.679, 2.134, 9.405], [4.527, 1.676, 0.326]], "O": [[5.832, 9.477, 4.098], [9.529, 3.211, 0.989], [7.736, 7.627, 5.015], [6.841, 10.173, 10.008], [0.013, 10.056, 9.215], [9.135, 2.354, 5.622], [3.934, 9.609, 5.92], [6.226, 5.78, 7.743], [8.242, 10.244, 5.044], [0.612, 5.102, 1.932], [9.675, 7.222, 1.322]], "Si": [[5.544, 0.605, 8.123], [3.689, 2.058, 2.126], [5.226, 10.319, 2.849], [9.403, 7.843, 8.055], [3.432, 1.076, 9.47], [0.855, 7.4, 6.105], [10.266, 0.852, 8.358], [5.415, 7.599, 1.099], [9.082, 8.705, 4.992], [7.505, 4.652, 3.932], [1.707, 4.173, 1.139], [9.141, 3.777, 6.471], [5.512, 5.685, 6.304], [8.045, 10.272, 6.666], [1.256, 0.041, 5.681], [1.262, 2.66, 3.767], [2.869, 4.944, 5.374], [1.262, 4.402, 8.664], [3.779, 8.565, 9.418], [5.608, 2.912, 10.1], [8.124, 2.197, 8.595], [7.696, 5.282, 8.379], [7.775, 9.032, 0.055], [4.972, 6.452, 4.032], [1.308, 2.851, 6.709], [4.007, 3.463, 7.827], [8.912, 2.255, 3.992], [3.202, 8.093, 6.228], [3.735, 5.572, 9.986], [9.788, 4.279, 2.225], [6.386, 2.597, 2.31], [5.466, 9.201, 5.653], [1.212, 10.02, 10.412], [1.859, 7.413, 8.744], [4.164, 4.92, 2.373], [8.445, 6.821, 0.267], [5.509, 0.06, 0.376], [0.066, 0.071, 2.997], [8.683, 6.448, 5.77], [9.857, 8.722, 1.924]]}}, "run_times": ["melt and quench on the learned potential PET-MAD-S 1.6, 6 runs (96 to 103 atoms): 3,073 to 3,373 s each on 4 vCPUs (Intel Xeon).", "r²SCAN+rVV10 relaxation in VASP, 6 runs (96 to 103 atoms): 195 to 300 s each on 16 vCPUs (AMD EPYC, Intel Xeon).", "r²SCAN response to a field in VASP, 4 runs (96 to 103 atoms): 607 to 1,032 s each on 16 vCPUs (AMD EPYC).", "r²SCAN+rVV10 force constants in VASP, 4 runs (96 to 103 atoms): 347 to 510 s each on 16 vCPUs (AMD EPYC, Intel Xeon).", "r²SCAN+rVV10 elastic constants in VASP, 6 runs (96 to 103 atoms): 459 to 872 s each on 16 vCPUs (AMD EPYC, Intel Xeon).", "HSE06 levels in VASP, 4 runs (96 to 103 atoms): 91 to 118 s each on 16 vCPUs (AMD EPYC, Intel Xeon).", "r²SCAN optical spectrum in VASP, 4 runs (96 to 103 atoms): 324 to 486 s each on 16 vCPUs (AMD EPYC, Intel Xeon)."]}